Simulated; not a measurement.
{"material": "amorphous SiO₂/largely crystalline HfO₂ with an oxide layer of 75% Dy and 25% Nb", "family": "dipole layers between amorphous silica and largely crystalline hafnia", "design": {"dopant": "Dy", "codopant": "Nb", "share": 25}, "added_cations_1e14_per_cm2": {"Dy": 5.44, "Nb": 1.81}, "method": "Learned potentials made this structure. NEP89 quenched the two films, and PET-MAD relaxed them, and then, with every mass set to 25 u, melted the middle of the stack at 5000 K, held it at 3200 K for 4.5 ps, cooled it to 1400 K in 9 ps and then to 100 K, and relaxed it. r²SCAN in our DFT code at 500 eV (PAW, Γ point, dipole correction) then relaxed it for up to 12 steps, towards 0.12 eV/Å. Atoms tagged 0 stayed where the potentials put them, and those tagged 2 moved as one body. The undoped stacks' and crystalline oxides' values were calculated beforehand in our DFT code, with the same PAW files. A threshold shift is the vacuum step of a blank, which is the same stack with a layer of HfO₂, less this stack's. The learned potential is poor for open 4f shells, so it melted Y in place of Dy, and only the DFT relaxation tells the two apart. There Dy is trivalent, with its 4f electrons held in the core, so their levels are left out of the gap.", "check_against_measurements": "This method missed its check: for six elements, differences between mean shifts were 0.32 V off, where 0.25 was allowed and predicting no change gives 0.44. That supports a large change's direction, and not its size. The other quantities are unchecked. Measured with Dy alone, in other stacks: about −0.25 V from a 1 nm cap, of which an unknown share reached the interface (Van Elshocht et al., Journal of Vacuum Science and Technology B 27, 209, 2009). No measured shift was compared for Nb.", "limits": "There is no silicon channel, gate metal or fixed charge, and the layer was put at the interface by hand. The potentials have no explicit long-range electrostatics. PET-MAD's energies favour large dipoles more than r²SCAN's do, so it probably exaggerates differences between layers. The slab's free faces can set its gap. The melt's height is fixed by an assumed volume for each oxide, which the added thickness mostly repeats.", "note": "This is one small glass. Its step scatters from glass to glass by 0.6 to 1.2 V, depending on the layer, so only the mean of many is a prediction. A state's shares are as our DFT code divides it among the atoms, and another division would give other shares.", "caution": "Some of these results are doubtful; see the notes after them.", "zero_of_the_shifts": "The blank only adds HfO₂ to HfO₂, which should shift nothing, yet its vacuum step lies 0.26 ± 0.05 V from that of the stack with no layer, for an unknown cause. So the zero of these shifts is unsure by about that much, and those from the blank were mostly more negative than the measured ones.", "threshold_shift_of_all_cells_V": {"mean": -0.32, "standard_error": 0.066, "cells": 128, "mean_from_the_stack_with_no_layer": -0.056}, "r2SCAN": {"vacuum_step_hafnia_less_silica_eV": -0.997, "slab_gap_eV": 3.266, "highest_filled_state_shares": {"O": 0.94, "Si": 0.02, "Hf": 0.01, "Dy": 0.04, "Nb": 0.0}, "lowest_empty_state_shares": {"O": 0.32, "Si": 0.01, "Hf": 0.08, "Dy": 0.03, "Nb": 0.56}, "threshold_shift_V": -0.63, "largest_force_left_eV_per_angstrom": 0.066, "dopants": {"Dy": {"effective_coordination_number": 5.4, "oxygen_bond_angstrom": 2.263, "share_of_its_oxygens_on_Si": 0.52, "share_of_its_oxygens_on_Hf": 0.59}, "Nb": {"effective_coordination_number": 5.2, "oxygen_bond_angstrom": 1.969, "share_of_its_oxygens_on_Si": 0.09, "share_of_its_oxygens_on_Hf": 0.64}}, "Si_O_Si_bridges": 41, "oxygens_on_one_Si": 14, "O_O_bonds": 0}, "structure_from_the_learned_potentials": {"cell_angstrom": [10.5, 10.5, 29.0], "elements": "O O O Si O Si Si Si O O O O O O Si O Si Si O O O O O O Si O Si O O Si Si Si O Si O O O Si Si O O O O O O O O Si O O O Si O Si O O O O O O Si O Si O Si O Si O Si O Si O O O O O O O Hf O O O O O O Hf Hf Hf O Hf O Hf O O Hf O O O O O O O O O O Hf O O Hf O O O O Hf O Hf Hf O O O O Hf O Hf O O Hf O O O Hf Hf O O Hf Hf Hf Hf O Hf Hf O O Hf O Dy Nb O O O Dy O Dy O Nb Dy O O O O O O Dy O O Dy", "tags": "1010001111111110011110001100010101011111001110111010111000000010011100001121121121221222111112221212112112221122111122222121122111112122222122211111111111111111111111", "positions_angstrom": [[5.93, 7.471, 11.239], [4.009, 0.845, 5.627], [9.79, 10.461, 12.709], [4.506, 9.771, 5.742], [3.148, 3.468, 6.094], [2.521, 4.906, 6.69], [3.055, 4.963, 9.629], [9.231, 2.964, 9.123], [7.659, 9.248, 12.009], [9.982, 4.828, 11.658], [7.57, 2.007, 15.271], [2.271, 7.158, 12.494], [1.52, 5.105, 10.07], [10.47, 8.13, 12.207], [6.246, 9.068, 11.229], [4.399, 2.02, 7.987], [7.486, 9.611, 5.933], [4.323, 2.167, 9.576], [6.775, 5.172, 15.326], [3.686, 0.848, 10.278], [8.483, 6.211, 13.314], [7.993, 0.663, 5.792], [10.472, 0.589, 6.176], [8.596, 8.468, 5.519], [9.276, 9.216, 11.766], [6.352, 5.08, 10.036], [9.773, 7.464, 6.075], [3.448, 8.718, 5.03], [9.188, 4.302, 8.204], [3.6, 0.181, 11.739], [3.411, 1.947, 6.689], [0.728, 3.988, 10.989], [0.634, 7.739, 5.185], [0.025, 0.096, 14.192], [2.069, 1.305, 7.347], [3.505, 1.114, 12.99], [2.408, 9.537, 11.73], [9.398, 4.874, 13.159], [1.496, 8.171, 11.51], [8.166, 3.15, 10.286], [2.666, 6.396, 5.982], [0.243, 10.16, 8.572], [9.287, 8.951, 10.141], [3.502, 3.469, 10.034], [1.626, 3.399, 12.141], [9.349, 5.873, 6.002], [6.08, 9.7, 9.746], [4.966, 2.545, 17.184], [1.194, 8.015, 9.907], [8.902, 1.745, 8.07], [5.84, 2.374, 9.993], [9.834, 4.478, 6.715], [3.968, 6.109, 10.311], [6.669, 3.579, 10.672], [0.149, 2.879, 9.911], [1.863, 9.152, 6.871], [10.144, 7.732, 7.651], [6.03, 9.548, 5.16], [9.42, 3.087, 5.91], [0.948, 4.583, 6.864], [9.185, 1.55, 6.47], [3.348, 5.159, 8.048], [5.519, 6.469, 10.014], [7.209, 9.273, 7.496], [2.166, 7.961, 5.756], [6.408, 3.477, 12.227], [10.449, 8.633, 9.018], [8.529, 3.625, 13.676], [1.078, 0.036, 7.232], [4.611, 9.432, 7.339], [5.838, 8.989, 8.294], [5.655, 7.423, 8.682], [2.773, 0.118, 19.871], [1.295, 7.364, 16.554], [1.431, 4.324, 23.917], [10.483, 4.432, 20.359], [5.039, 7.734, 20.174], [3.87, 0.815, 23.967], [6.467, 3.396, 14.189], [6.136, 7.665, 14.072], [1.466, 2.578, 21.96], [8.068, 3.842, 19.72], [1.43, 0.824, 23.914], [6.682, 7.819, 23.918], [5.373, 0.91, 20.38], [5.307, 4.319, 22.444], [0.059, 4.321, 22.442], [7.975, 6.068, 23.542], [3.656, 1.794, 17.723], [9.767, 2.532, 19.503], [9.619, 9.59, 18.254], [2.483, 3.392, 17.902], [5.296, 4.184, 20.346], [3.872, 4.317, 23.968], [5.307, 0.817, 22.445], [9.12, 0.82, 23.97], [3.711, 9.285, 15.426], [1.468, 9.569, 21.96], [9.151, 2.321, 17.55], [9.123, 4.319, 23.967], [5.051, 2.666, 15.607], [0.03, 8.019, 20.39], [9.438, 2.572, 22.152], [6.622, 5.95, 18.77], [4.565, 9.22, 17.904], [7.974, 9.567, 23.543], [9.444, 9.572, 22.154], [4.19, 2.567, 22.154], [8.556, 9.712, 20.002], [0.676, 1.571, 14.362], [6.717, 6.07, 21.958], [9.442, 6.07, 22.148], [0.906, 9.284, 14.596], [6.53, 2.55, 19.889], [2.328, 7.787, 19.244], [6.349, 7.951, 18.247], [7.972, 2.569, 23.544], [4.192, 9.566, 22.152], [6.718, 9.564, 21.961], [6.682, 4.321, 23.914], [1.432, 7.818, 23.911], [4.454, 9.766, 19.792], [1.468, 6.066, 21.955], [10.418, 8.875, 16.504], [2.628, 5.065, 19.138], [4.192, 6.067, 22.151], [0.056, 0.823, 22.444], [8.1, 1.237, 19.892], [7.852, 7.825, 19.864], [9.867, 6.191, 18.627], [1.04, 6.25, 19.729], [1.214, 9.571, 19.472], [9.124, 7.818, 23.964], [10.416, 0.563, 20.3], [0.059, 7.818, 22.439], [5.31, 7.817, 22.444], [2.723, 6.066, 23.54], [2.722, 2.569, 23.543], [3.872, 7.816, 23.968], [8.383, 5.853, 19.859], [2.723, 9.566, 23.542], [6.716, 2.568, 21.962], [6.679, 0.818, 23.914], [4.596, 5.758, 19.32], [0.961, 2.478, 18.523], [9.658, 2.818, 15.407], [3.109, 8.273, 16.795], [4.49, 4.272, 13.85], [2.369, 3.929, 16.019], [6.288, 2.036, 17.922], [7.848, 0.705, 17.037], [9.482, 0.023, 15.518], [4.067, 8.16, 13.59], [9.435, 7.522, 15.324], [7.543, 6.883, 14.906], [0.96, 6.864, 14.383], [6.93, 9.828, 18.712], [1.682, 9.616, 17.442], [0.087, 4.851, 14.304], [4.482, 6.805, 17.479], [4.987, 9.74, 12.059], [4.645, 4.104, 17.754], [2.703, 2.884, 13.858], [3.187, 6.872, 15.096], [7.251, 7.94, 16.528], [4.342, 5.167, 15.757]]}, "structure_after_r2SCAN": {"cell_angstrom": [10.5, 10.5, 29.0], "elements": "O O O Si O Si Si Si O O O O O O Si O Si Si O O O O O O Si O Si O O Si Si Si O Si O O O Si Si O O O O O O O O Si O O O Si O Si O O O O O O Si O Si O Si O Si O Si O Si O O O O O O O Hf O O O O O O Hf Hf Hf O Hf O Hf O O Hf O O O O O O O O O O Hf O O Hf O O O O Hf O Hf Hf O O O O Hf O Hf O O Hf O O O Hf Hf O O Hf Hf Hf Hf O Hf Hf O O Hf O Dy Nb O O O Dy O Dy O Nb Dy O O O O O O Dy O O Dy", "tags": "1010001111111110011110001100010101011111001110111010111000000010011100001121121121221222111112221212112112221122111122222121122111112122222122211111111111111111111111", "positions_angstrom": [[5.932, 7.41, 11.193], [4.009, 0.845, 5.627], [9.624, 10.536, 12.595], [4.506, 9.771, 5.742], [3.148, 3.468, 6.094], [2.521, 4.906, 6.69], [3.003, 4.952, 9.629], [9.172, 2.97, 9.131], [7.515, 9.256, 12.004], [9.853, 4.899, 11.632], [7.25, 2.122, 15.223], [2.042, 7.15, 12.511], [1.463, 5.103, 10.064], [10.271, 8.155, 12.177], [6.116, 9.015, 11.216], [4.399, 2.02, 7.987], [7.486, 9.611, 5.933], [4.244, 2.134, 9.573], [6.435, 5.205, 15.202], [3.546, 0.811, 10.213], [8.108, 6.182, 13.168], [7.993, 0.663, 5.792], [10.472, 0.589, 6.176], [8.596, 8.468, 5.519], [9.114, 9.258, 11.703], [6.257, 5.034, 9.857], [9.773, 7.464, 6.075], [3.448, 8.718, 5.03], [9.188, 4.302, 8.204], [3.457, 0.144, 11.67], [3.411, 1.947, 6.689], [0.618, 4.042, 11.008], [0.634, 7.739, 5.185], [-0.248, 0.171, 14.121], [2.069, 1.305, 7.347], [3.379, 1.064, 12.937], [2.245, 9.518, 11.73], [9.085, 4.885, 13.061], [1.309, 8.163, 11.51], [8.052, 3.147, 10.251], [2.666, 6.396, 5.982], [0.243, 10.16, 8.572], [9.164, 9.002, 10.08], [3.422, 3.442, 10.016], [1.483, 3.466, 12.19], [9.349, 5.873, 6.002], [6.018, 9.699, 9.746], [4.562, 2.554, 17.032], [1.064, 7.991, 9.913], [8.902, 1.745, 8.07], [5.751, 2.286, 10.048], [9.834, 4.478, 6.715], [3.915, 6.102, 10.31], [6.546, 3.583, 10.599], [0.058, 2.893, 9.967], [1.863, 9.152, 6.871], [10.144, 7.732, 7.651], [6.03, 9.548, 5.16], [9.42, 3.087, 5.91], [0.948, 4.583, 6.864], [9.185, 1.55, 6.47], [3.348, 5.159, 8.048], [5.467, 6.441, 9.973], [7.209, 9.273, 7.496], [2.166, 7.961, 5.756], [6.158, 3.664, 12.124], [10.366, 8.653, 9.008], [8.254, 3.582, 13.504], [1.078, 0.036, 7.232], [4.611, 9.432, 7.339], [5.838, 8.989, 8.294], [5.655, 7.423, 8.682], [2.348, 0.135, 19.764], [0.834, 7.389, 16.475], [0.953, 4.359, 23.797], [10.048, 4.48, 20.247], [4.588, 7.767, 20.085], [3.392, 0.85, 23.847], [6.155, 3.454, 14.085], [5.748, 7.728, 13.981], [0.988, 2.612, 21.84], [7.632, 3.884, 19.645], [0.952, 0.859, 23.793], [6.204, 7.853, 23.798], [4.934, 0.971, 20.263], [4.829, 4.353, 22.324], [-0.419, 4.356, 22.321], [7.497, 6.102, 23.421], [3.246, 1.804, 17.556], [9.364, 2.588, 19.405], [9.137, 9.653, 18.108], [2.107, 3.424, 17.792], [4.819, 4.206, 20.232], [3.394, 4.352, 23.848], [4.829, 0.851, 22.325], [8.642, 0.855, 23.849], [3.27, 9.376, 15.445], [0.99, 9.604, 21.839], [8.797, 2.422, 17.463], [8.645, 4.354, 23.847], [4.678, 2.638, 15.451], [-0.421, 8.048, 20.264], [8.96, 2.607, 22.031], [6.163, 5.973, 18.688], [4.131, 9.227, 17.823], [7.496, 9.602, 23.423], [8.966, 9.607, 22.034], [3.712, 2.602, 22.034], [8.098, 9.754, 19.866], [0.42, 1.63, 14.326], [6.239, 6.104, 21.838], [8.964, 6.104, 22.028], [0.585, 9.336, 14.54], [6.088, 2.601, 19.76], [1.877, 7.825, 19.082], [5.917, 7.973, 18.127], [7.494, 2.604, 23.424], [3.714, 9.601, 22.031], [6.24, 9.598, 21.84], [6.204, 4.356, 23.794], [0.954, 7.853, 23.791], [4.044, 9.813, 19.683], [0.99, 6.101, 21.835], [9.993, 8.941, 16.387], [2.197, 5.121, 19.004], [3.714, 6.102, 22.031], [-0.422, 0.857, 22.324], [7.665, 1.286, 19.701], [7.399, 7.867, 19.748], [9.396, 6.204, 18.505], [0.579, 6.279, 19.587], [0.78, 9.615, 19.371], [8.646, 7.852, 23.844], [9.969, 0.599, 20.182], [-0.419, 7.853, 22.319], [4.832, 7.851, 22.324], [2.245, 6.101, 23.42], [2.244, 2.603, 23.422], [3.394, 7.851, 23.848], [7.915, 5.892, 19.757], [2.245, 9.6, 23.422], [6.238, 2.602, 21.841], [6.201, 0.852, 23.794], [4.151, 5.818, 19.256], [0.589, 2.546, 18.474], [9.351, 2.89, 15.312], [2.657, 8.276, 16.754], [4.191, 4.303, 13.765], [2.024, 3.981, 15.909], [5.878, 2.07, 17.797], [7.5, 0.808, 16.973], [9.139, 0.123, 15.386], [3.68, 8.331, 13.624], [9.035, 7.62, 15.129], [7.188, 6.926, 14.751], [0.604, 6.884, 14.319], [6.471, 9.861, 18.585], [1.213, 9.661, 17.353], [-0.332, 4.912, 14.308], [4.051, 6.835, 17.42], [4.804, 9.655, 11.978], [4.253, 4.108, 17.614], [2.517, 2.803, 13.883], [2.808, 6.946, 15.093], [6.863, 7.851, 16.442], [4.008, 5.227, 15.653]]}, "notes_on_the_results": {"known_limit": "Where our DFT code holds a lanthanide's 4f shell in the core, it uses pslibrary's PAW files with an added f projector. That projector was set by agreement with VASP, so a repeat in VASP isn't wholly independent. "}, "run_times": ["melt and quench of 2 cells with the learned potential PET-MAD, 64 runs (166 atoms): 2,020 to 5,031 s each on 4 vCPUs (AMD EPYC, Intel Xeon).", "r²SCAN relaxation in our DFT code, 128 runs (166 atoms): 117 to 952 s each on 16 vCPUs (AMD EPYC, Intel Xeon).", "HSE06 single point in our DFT code, 4 runs (166 atoms): 514 to 1,185 s each on 16 vCPUs (AMD EPYC, Intel Xeon)."]}